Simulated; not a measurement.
{"formula": "Zr4PdAs", "space_group": "P4/mcc", "property": "optical response and colour of a metal", "method": {"name": "r²SCAN", "program": "dft", "known_error": "In our tests on 21 metals, its reflectance near 633 nm missed the measured one by 4 percentage points in the median, but by 19 to 28 in copper, TiN and AuAl₂, and in an earlier test by 38 in VN."}, "notes": ["The spectrum is that of independent particles, without local fields or spin–orbit coupling. The free electrons' damping isn't calculated, but taken as 0.1 eV. The transitions between bands are smeared by 0.1 eV, and their lifetimes, which would smooth peaks and dips, are left out.", "A reflectance is a flat surface's at normal incidence, and the colour is that of its mirror reflection in daylight. They and ε are means over polarisations. The film is free-standing and has that mean ε, and the sunlight is AM1.5G. The sphere is far smaller than the wavelength, and a value for a range is a mean over photon energy.", "The lowest plasmon is taken as the first energy at which ε₁ rises through zero with an ε₂ under 2, or under 5 if that zero is sharp. The strongest peak of energy loss can lie far higher. Over 8 eV ε₁ often grazes zero, so the plasmon can be many eV wide, and another zero could have counted. Its energy hasn't been tested against measurement."], "structure": {"cell": {"a": 6.608, "c": 5.512}, "sites": [["Zr", "8m", 0.1571, 0.3443, 0], ["Pd", "2a", 0, 0, 0.25], ["As", "2c", 0.5, 0.5, 0.25]], "relaxed_in": "r²SCAN", "starting_structure": "a calculated one from the Alexandria database"}, "values": {"unscreened_plasma_energy_of_free_electrons_eV": 2.87, "least_unscreened_plasma_energy_over_polarisations_eV": 2.6, "polarisation_of_plasmon_and_onset": "along c", "lowest_plasmon_eV": 16.03, "interband_onset_eV": null, "reflectance_percent": {"450 nm": 50, "550 nm": 57, "633 nm": 58, "650 nm": 58}, "permittivity_at_633_nm": {"ε1": -1.5, "ε2": 23}, "interband_ε2": {"0.5 eV": 69, "0.75 eV": 61, "1 eV": 52, "1.25 eV": 34, "1.5 eV": 27, "2 eV": 23, "3 eV": 12, "5 eV": 9.1}, "plasmonic_quality_−ε1/ε2_at_633_nm": 0.06, "colour_CIELAB": {"L*": 80, "a*": -1, "b*": 7, "C*": 7}, "sunlight_absorbed_by_an_opaque_piece_percent": 40, "daylight_through_a_10_nm_film_percent": 23, "width_of_hyperbolic_range_eV": 0.0, "absorption_of_a_small_sphere_in_water_um2_per_um3": {"400 to 700 nm": 16, "700 to 1350 nm": 4.7}, "mean_interband_ε2_from_800_to_2500_nm": 48}, "ground_state": {"method": "r²SCAN", "program": "dft", "energy_above_hull_meV_per_atom": 67, "magnetic_order": "none"}, "notes_on_the_results": {"notes": ["The free electrons' plasma energy is 2.87 eV (2.6 across c and 3.3 along c). The plasmon is given for light polarised along c, where the crystal conducts best. That polarisation's ε₁ first rises through zero at 4.27 eV, but with an ε₂ of 9.3 that is too damped to count as a plasmon. The lowest zero that is sharp, or has little loss, is the plasmon at 16.03 eV.", "For light polarised along c, the ε₂ of the transitions between bands is already over 1 at 0.3 eV, the lowest energy that is looked at, so no onset is given. A clear window, in which it stays under 1 just above the plasmon, is looked for only where the plasmon lies under 5 eV.", "At 633 nm, by axis, ε is 1.5 + 26i across c and −7.3 + 18i along c. Depending on the polarisation, it reflects 57% across c and 61% along c, a contrast of 5 points by the unrounded values.", "The absorption of a small sphere of it in water has no strong, clear peak between 0.5 and 5 eV, but rises to 57 μm² per μm³ by 5 eV. The sphere's plasmon needs ε₁ near −3.5 and a small ε₂.", "From 3.07 eV to 4.17 eV, ε₁ is negative for one polarisation and positive for another, and that is the widest of several such stretches. But to count as hyperbolic it has to be larger in size than ε₂ in both, and no such range is 0.05 eV wide. Within that stretch it comes nearest at 3.88 eV, where ε is 3.2 + 13i across c and −2.5 + 10i along c."]}, "run_times": {"this_property": ["r²SCAN single point with independent-particle optics (12 atoms, 250 k-points, 203 bands, k·p interpolation between the k-points): 1.8 min on 4 vCPUs (AMD EPYC)."]}}